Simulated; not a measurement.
{"formula": "Ta2Fe3Sn", "space_group": "P6_3/mmc", "property": "Mössbauer parameters", "of": {"nucleus": "119Sn"}, "method": {"name": "r²SCAN", "program": "dft", "known_error": "In our tests its isomer shifts missed 27 measured ones by 0.12 mm/s on average, and its splittings were typically a quarter off, and too large for tin(II)."}, "notes": ["The parameters are for atoms at rest. Velocities are for the γ ray of 23.87 keV. The splitting has the sign of eQVzz, for the excited level's tabulated quadrupole moment Q of −132 mb (Stone, IAEA, INDC(NDS)-0833, 2021).", "The hyperfine field rests on the calculated magnetic order, leaves out its orbital and dipolar parts, and isn't given as a value. At Sb in Pd₂MnSb it was 15% too large (Phys. Rev. C 13, OSTI 7362589).", "The isomer shift is against CaSnO₃ or SnO₂, from the density at the nucleus by a straight line that is fitted to the measured shifts of 27 sites. How well it ranks similar crystals hasn't been tested.", "Spin–orbit coupling is left out, which can move the gradients at and beside Ta and Sn. In our tests it moved some heavy elements' by next to nothing, and Bi's in Bi₂Se₃ by over half.", "The gradients are those of the magnetic state, whose order, uneven filling of the orbitals or slight distortion can give a site a gradient or an asymmetry that the structure's symmetry forbids.", "The remaining notes are on the crystal's structure and ground state.", "r²SCAN puts the magnetic metals Cr, Fe and Co too low in energy beside many of their compounds, so one that has been made can seem unstable, most of all where that element is among its competing phases. r²SCAN puts grey tin, the reference for Sn, about 0.1 eV per atom too far below white tin, the metal (against the real difference in Mehl et al., arXiv:2010.07168). So a metal's formation energy can be about 0.1 eV too high for each Sn atom, as our fit to measured intermetallics also finds, with a wide scatter. That changes its energy above the hull only where elemental Sn is a competing phase.", "r²SCAN can give a metal moments that are too large, or that the real one lacks, and can choose the wrong order."], "structure": {"cell": {"a": 4.963, "c": 8.401}, "sites": [["Ta", "4f", "1/3", "2/3", 0.0675], ["Fe", "6h", 0.8237, 0.6474, 0.25], ["Sn", "2a", 0, 0, 0]], "relaxed_in": "r²SCAN", "starting_structure": "a guess, made by putting other elements into a structure that a learned potential had relaxed, and scaling its cell"}, "values": {"sites": {"Sn": {"isomer_shift_mm_per_s": 1.33, "quadrupole_splitting_mm_per_s": 0.34, "Vzz_1e21_V_per_m2": -4.05, "asymmetry": 0, "Vzz_axis": "along c", "contact_hyperfine_field_T": null}}}, "ground_state": {"method": "r²SCAN", "program": "dft", "energy_above_hull_meV_per_atom": 49, "magnetic_order": "antiferromagnetic"}, "notes_on_the_results": {"notes": ["At Sn the calculation gives a contact hyperfine field of zero.", "By Löwdin's projections, Sn's valence shell holds 1.31 s and 3.36 p electrons, of which the p orbital along the axis of Vzz holds 1.15 electrons, and the two across it 1.11 each on average. These counts move charge from anions to cations, so they compare only between sites with like neighbours, and to about 0.03 electron. In our tests an imbalance of under 0.2 electron followed the gradient poorly. In a few test crystals an s electron was worth about +3.6 mm/s of shift, and a p electron −0.4."]}, "run_times": {"this_property": ["r²SCAN single point with electric field gradients, 2 runs (12 atoms, spin-polarised): 54 s (600 k-points) and 76 s (1,352 k-points) on 16 vCPUs (Intel Xeon).", "r²SCAN single point (12 atoms, 600 k-points, spin-polarised): 42 s on 16 vCPUs (AMD EPYC).", "Together these used 46 vCPU-minutes."]}}